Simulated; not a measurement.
{"formula": "Mn5Fe", "space_group": "Cmmm", "property": "a calculation that gave no result", "of": {"calculation": "the Boltzmann equation for a magnet"}, "method": {"name": "An attempt at harmonic phonons and their coupling to each spin's electrons by linear response in PBEsol, without spin–orbit coupling, and then at the Boltzmann equation", "program": "dft"}, "notes": ["The remaining notes are on the crystal's structure and ground state.", "r²SCAN puts the magnetic metals Cr, Fe and Co too low in energy beside many of their compounds, so one that has been made can seem unstable, most of all where that element is among its competing phases.", "r²SCAN can give a metal moments that are too large, or that the real one lacks, and can choose the wrong order.", "r²SCAN's large moments on Mn made several metals' volumes over 5% too large in our tests."], "caution": "The crystal's structure or ground state is in some doubt; see the notes after the results.", "structure": {"cell": {"a": 3.213, "b": 12.061, "c": 4.183}, "sites": [["Mn", "2a", 0, 0, 0], ["Mn", "4i", 0, 0.3357, 0], ["Mn", "4j", 0, 0.1633, 0.5], ["Fe", "2c", 0.5, 0, 0.5]], "relaxed_in": "r²SCAN", "starting_structure": "a calculated one from the Alexandria database"}, "ground_state": {"method": "r²SCAN", "program": "dft", "energy_above_hull_meV_per_atom": 35, "magnetic_order": "antiferromagnetic"}, "notes_on_the_results": {"notes": ["No value is given. PBEsol loses or turns 99% of its moments, so the response would be of another state than the ground state's. Either state may be the real one. PBEsol relaxes it to a rather different crystal. Its electrons' response to the phonons didn't converge. The run wasn't on the structure given, but on the one to which it relaxes again in PBEsol.", "The remaining notes are on the crystal's structure and ground state.", "The crystal's relaxation moved far from the starting structure.", "In its magnetic order, a distortion shifts atoms by up to 0.04 Å, which is averaged out in the structure that is given."]}, "run_times": {"this_calculation": ["PBEsol single point (12 atoms, 81 k-points, spin-polarised): 12 s on 4 vCPUs (AMD EPYC).", "PBEsol single point (12 atoms, 675 k-points, spin-polarised): 26 s on 16 vCPUs (AMD EPYC).", "PBEsol relaxation, 2 runs (12 atoms, spin-polarised): 41 s (324 k-points, 8 steps) and 49 s (225 k-points, 17 steps) on 16 vCPUs (AMD EPYC).", "PBEsol DFPT electron–phonon coupling with its ground state and Boltzmann resistivity, with its SCF unconverged (12 atoms, 432 k-points, 16-point q-mesh, spin-polarised): 68 min on 60 vCPUs (Intel Xeon).", "Together these used 69 vCPU-hours."]}}